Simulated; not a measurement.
{"formula": "C10H12Cl2N2", "space_group": "P2_1/c", "property": "electric field gradients and quadrupole couplings", "method": {"name": "r²SCAN+rVV10", "program": "dft", "known_error": "In our tests on 74 crystals, 83 quadrupole couplings of various elements lay typically 10% from the measured ones, and within 25% four times in five, though small ones can be far off."}, "notes": ["The gradients are for atoms at rest. Vzz is the tensor's principal value of largest size. A coupling is the size of eQVzz/h, for the isotope's tabulated quadrupole moment Q (Stone, IAEA, INDC(NDS)-0833, 2021). A site's number counts its element's sites in the structure's order.", "Our tests had no ²H, and no ¹⁴N in a molecule. Where water or a CH₃, NH₃ or NH₄ group turns, a measured coupling is an average, and can be far smaller.", "The remaining notes are on the crystal's structure and ground state.", "In a crystal of molecules, the gap in r²SCAN+rVV10 was typically 35 to 45% narrower than by G₀W₀ in our tests."], "values": {"sites": {"C1": {"Vzz_1e21_V_per_m2": 3.12, "asymmetry": 0.16}, "C2": {"Vzz_1e21_V_per_m2": 2.38, "asymmetry": 0.19}, "C3": {"Vzz_1e21_V_per_m2": 2.86, "asymmetry": 0.1}, "C4": {"Vzz_1e21_V_per_m2": 2.77, "asymmetry": 0.31}, "C5": {"Vzz_1e21_V_per_m2": -2.96, "asymmetry": 0.53}, "H1": {"Vzz_1e21_V_per_m2": 2.81, "asymmetry": 0.05, "isotope": "2H", "quadrupole_coupling_size_MHz": 0.194, "highest_NQR_line_MHz": 0.148}, "H2": {"Vzz_1e21_V_per_m2": 2.83, "asymmetry": 0.08, "isotope": "2H", "quadrupole_coupling_size_MHz": 0.196, "highest_NQR_line_MHz": 0.151}, "H3": {"Vzz_1e21_V_per_m2": 2.86, "asymmetry": 0.09, "isotope": "2H", "quadrupole_coupling_size_MHz": 0.198, "highest_NQR_line_MHz": 0.153}, "H4": {"Vzz_1e21_V_per_m2": 2.29, "asymmetry": 0.04, "isotope": "2H", "quadrupole_coupling_size_MHz": 0.158, "highest_NQR_line_MHz": 0.12}, "H5": {"Vzz_1e21_V_per_m2": 2.73, "asymmetry": 0.08, "isotope": "2H", "quadrupole_coupling_size_MHz": 0.189, "highest_NQR_line_MHz": 0.145}, "H6": {"Vzz_1e21_V_per_m2": 2.37, "asymmetry": 0.06, "isotope": "2H", "quadrupole_coupling_size_MHz": 0.164, "highest_NQR_line_MHz": 0.125}, "N": {"Vzz_1e21_V_per_m2": 2.78, "asymmetry": 0.12, "isotope": "14N", "quadrupole_coupling_size_MHz": 1.38, "highest_NQR_line_MHz": 1.07}, "Cl": {"Vzz_1e21_V_per_m2": -2.36, "asymmetry": 0.2, "Vzz_axis": "at 69° to the line to its nearest atom, an H", "isotope": "35Cl", "quadrupole_coupling_size_MHz": 4.67, "highest_NQR_line_MHz": 2.35}}}, "structure": {"cell": {"a": 8.54, "b": 5.073, "c": 12.144, "beta": 102.38}, "sites": [["C", "4e", 0.0622, 0.1516, 0.3664], ["C", "4e", 0.0844, 0.5061, 0.5025], ["C", "4e", 0.1038, 0.6369, 0.1395], ["C", "4e", 0.1545, 0.332, 0.4358], ["C", "4e", 0.1734, 0.696, 0.5754], ["H", "4e", 0.1179, 0.0178, 0.3166], ["H", "4e", 0.1771, 0.4954, 0.1946], ["H", "4e", 0.2823, 0.1615, 0.9394], ["H", "4e", 0.369, 0.7437, 0.5], ["H", "4e", 0.396, 0.6264, 0.1284], ["H", "4e", 0.4068, 0.546, 0.6137], ["N", "4e", 0.3439, 0.7156, 0.5802], ["Cl", "4e", 0.445, 0.7172, 0.8518]], "relaxed_in": "r²SCAN+rVV10", "starting_structure": "a measured one from the Crystallography Open Database"}, "ground_state": {"method": "r²SCAN+rVV10", "program": "dft", "energy_above_hull_meV_per_atom": 150, "magnetic_order": "none"}, "notes_on_the_results": {"notes": ["By Löwdin's projections, Cl's p orbital along the axis of Vzz holds 1.93 electrons, and the two across it 1.87 each on average. These counts move charge from anions to cations, so they compare only between sites with like neighbours, and to about 0.03 electron. In our tests an imbalance of under 0.2 electron followed the gradient poorly."]}, "run_times": {"this_property": ["r²SCAN+rVV10 single point with electric field gradients (52 atoms, 80 k-points): 16 s on 16 vCPUs (AMD EPYC).", "r²SCAN+rVV10 single point (52 atoms, 80 k-points): 24 s on 16 vCPUs (AMD EPYC).", "Together these used 11 vCPU-minutes."]}}